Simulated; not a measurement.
{"formula": "MnFe5Ni6", "space_group": "Cmmm", "property": "Bader charges", "method": {"name": "r²SCAN, with Bader's analysis of the density", "program": "our DFT code", "known_error": "In our tests on over 100 crystals, our DFT code's and VASP's mean charges of an element differed by 0.01 e in the median, and by about 0.3 e at most, in perchlorates, where our DFT code's match a calculation with all the electrons."}, "notes": ["A Bader charge is not an oxidation state: in a salt it's usually smaller, and in an alloy it also counts how the atoms share the space.", "Our own script averages the atoms' charges, and gives any maximum of the density on a bond between two like atoms of a non-metal or metalloid to those atoms.", "Electrons between the atoms, as in an electride, count as an atom's unless the density has a maximum there.", "The remaining notes are on the crystal's structure and ground state.", "r²SCAN puts the magnetic metals Cr, Fe and Co too low in energy beside many of their compounds, so one that has been made can seem unstable, most of all where that element is among its competing phases.", "r²SCAN can give a metal moments that are too large, or that the real one lacks, and can choose the wrong order."], "values": {"mean_charges_e": {"Mn": 0.57, "Fe": 0.32, "Ni": -0.36}, "mean_basin_volumes_Å3": {"Mn": 10.5, "Fe": 10.8, "Ni": 12.0}}, "structure": {"cell": {"a": 3.615, "b": 10.837, "c": 6.957}, "sites": [["Mn", "2a", 0, 0, 0], ["Fe", "2d", 0, 0, 0.5], ["Fe", "4i", 0, 0.328, 0], ["Fe", "4j", 0, 0.3342, 0.5], ["Ni", "4l", 0, 0.5, 0.2493], ["Ni", "8n", 0, 0.1675, 0.2535]], "relaxed_in": "r²SCAN", "starting_structure": "a calculated one from the Alexandria database"}, "ground_state": {"method": "r²SCAN", "program": "our DFT code", "energy_above_hull_meV_per_atom": 30, "magnetic_order": "ferromagnetic"}, "run_times": {"this_property": ["Our DFT code, r²SCAN single point with Bader charges (12 atoms, 750 k-points, spin-polarised): 67 s on 16 vCPUs (AMD EPYC)."]}}